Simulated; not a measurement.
{"formula": "DyVO4", "space_group": "I4_1/amd", "property": "an insulator's quasiparticle gap, as photoemission measures it", "method": {"name": "G₀W₀, starting from the crystal as relaxed in r²SCAN", "program": "dft", "settings": {"start": "HSE06"}, "as_run": ["G₀W₀ from HSE06, by the DFT code, on the structure that r²SCAN relaxed in the DFT code, with the screening's full dependence on frequency and without spin–orbit coupling or phonons."], "by_quantity": ["band gap, least direct gap: G₀W₀ from HSE06"], "in_general": "One step of many-body perturbation theory corrects a starting functional's band edges for screened exchange and correlation. Excitons, phonons and spin–orbit coupling, which usually lower absorption edges, are left out. Started from r²SCAN it averaged 0.1 eV above 24 simple solids' measured gaps, and started from HSE06 0.3, scattering by 0.2. Those tests extrapolated the basis, where this calculation takes the DFT code's correction for it, and their errors needn't hold where compact d or f levels form a band edge. The DFT code calculates the quasiparticle levels. Our own scripts extrapolate them in k-points, apply the DFT code's correction for the incomplete basis, interpolate the corrections onto the crystal's denser bands, and for heavy atoms may estimate spin–orbit coupling from its effect in r²SCAN.", "caveats": ["Our PAW files hold the 4f electrons of Dy in the core, as those of a trivalent ion, so its 4f moments and levels are left out unless a method treats that shell by name."]}, "notes": ["G₀W₀ from HSE06, by the DFT code, on the structure that r²SCAN relaxed in the DFT code, with the screening's full dependence on frequency and without spin–orbit coupling or phonons."], "caution": "Some of these results are doubtful; see the notes after them.", "values": {"band_gap_by_G₀W₀_from_HSE06_in_eV": 5.25, "least_direct_gap_by_G₀W₀_from_HSE06_in_eV": 5.25, "excess_of_the_least_direct_gap_over_the_band_gap_by_G₀W₀_from_HSE06_in_eV": 0}, "structure": {"origin_choice": 2, "cell": {"a": 7.121, "c": 6.269}, "sites": [["Dy", "4a", 0, 0.75, 0.125], ["V", "4b", 0, 0.25, 0.375], ["O", "16h", 0, 0.066, 0.2007]], "relaxed_in": "r²SCAN", "starting_structure": "a measured one from the Crystallography Open Database"}, "notes_on_the_results": {"notes": ["Band gap by G₀W₀: 5.25 eV, direct, at Γ. Other k-points, in another valley or along a flat band, lie so near an edge in energy that whether the gap is direct is too close to tell. Taken at face value, the valence band is 0.01 eV lower at a point near k = (0, 0, 0.25) than at Γ. Here k is in the reciprocal axes of the conventional cell.", "In HSE06, G₀W₀'s two edge states lie 4.49 eV apart. With bare exact exchange in place of HSE06's exchange and correlation they would lie 14.9 eV apart, so screening takes back 9.7 eV. The quasiparticles' weights Z are 0.78 at the top and 0.79 at the bottom.", "Convergence: 64 k-points, with the screening and the empty bands cut off at 100 eV, give an unconverged 5.47 eV between the final edge states. Extrapolating the mesh, from 32 and 64 points, changes that by −0.01 eV. The DFT code's own correction for the incomplete basis, taken from two further runs on that finer mesh, one without it and one with it and with the program's own choice of bands and screening cutoff, changes those states' separation by −0.22 eV. The numerical error is about ±0.25 eV, mostly from the basis. That error's share from the basis isn't measured for this crystal, but is taken as 40% of the correction, and at least 0.25 eV.", "The compact d levels of V converge very slowly with the basis in GW, so where they form a band edge, the gap rests on the DFT code's correction for that basis, and may be off by a few tenths of an eV. But its accuracy isn't established for V, where the error may be larger. The 4f electrons of Dy are held in the core, so this is the gap between the other bands, and any 4f level inside it is missed."], "on_the_method": {"caveats": ["The compact d levels of V converge very slowly with the basis in GW, so where they form a band edge, the gap rests on the DFT code's correction for that basis, and may be off by a few tenths of an eV. But its accuracy isn't established for V, where the error may be larger.", "The numerical error is about ±0.25 eV, mostly from the basis. That error's share from the basis isn't measured for this crystal, but is taken as 40% of the correction, and at least 0.25 eV."], "uncertainty_of_the_calculation": {"band gap": "0.25 eV"}}}, "run_times": {"this_calculation": ["G₀W₀@HSE06 quasiparticle energies with their ground state (12 atoms, 32 k-points, 409 bands, 100 eV screening cutoff): 12 min on 4 vCPUs (Intel Xeon).", "G₀W₀@HSE06 quasiparticle energies with their ground state (12 atoms, 4×4×4 k-mesh, 409 bands, 100 eV screening cutoff): 12 min on 16 vCPUs (Intel Xeon).", "G₀W₀@HSE06 quasiparticle energies without the basis correction, with their ground state (12 atoms, 4×4×4 k-mesh, 409 bands, 100 eV screening cutoff): 2.2 min on 4 vCPUs (Intel Xeon).", "G₀W₀@HSE06 quasiparticle energies with the basis correction, with their ground state (12 atoms, 4×4×4 k-mesh, 299 bands, 100 eV screening cutoff): 2.1 min on 4 vCPUs (Intel Xeon).", "r²SCAN single point with band energies (12 atoms, 4×4×4 k-mesh, bands at 10 k-points): 3 s on 4 vCPUs (AMD EPYC).", "Together these used 4.3 vCPU-hours."]}}